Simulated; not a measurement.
{"formula": "Mg2AuGe", "space_group": "P4/mmm", "property": "relaxed structure and formation energy", "method": {"name": "r²SCAN", "program": "dft", "known_error": "On alloys and other crystals with few anions or none in our tests, it missed measured formation enthalpies by 0.05 eV per atom and volumes by 1.5% on average. Its competing phases and elements may have used any of our builds. Put on one zero, their energies agreed within 0.13 meV per atom in nine of ten, but about one magnetic run in fifty ended in another state."}, "notes": ["DFT took every step of the relaxation. No distortion of lower symmetry was looked for, except any that an order of spins or orbitals brings, so the crystal may be unstable against one.", "The values with spin–orbit coupling rest on a further run, with no atom moved. All the others leave it out.", "The hull is built from a list of measured and predicted phases of these elements, in the same method. Most of those were relaxed by a learned potential and then loosely by DFT, which in a few left the potential's cell as it was.", "In our tests the cohesive energies of 22 transition metals missed by 0.4 eV per atom on average, and a compound carries its elements' errors in proportion.", "The states at the Fermi level are averaged over about 0.1 eV.", "The formation energy is relative to hcp Mg, fcc Au and diamond Ge.", "Our list of phases has no other structure of this formula, so none was compared."], "caution": "Some of these results are doubtful; see the notes after them.", "structure": {"cell": {"a": 4.321, "c": 3.837}, "sites": [["Mg", "2e", 0, 0.5, 0.5], ["Au", "1a", 0, 0, 0], ["Ge", "1c", 0.5, 0.5, 0]], "relaxed_in": "r²SCAN", "before_relaxation": {"source": "a calculated one from the Alexandria database", "space_group": "P4/mmm", "cell": {"a": 4.422, "c": 3.785}, "sites": [["Mg", "2e", 0, 0.5, 0.5], ["Au", "1a", 0, 0, 0], ["Ge", "1c", 0.5, 0.5, 0]]}}, "values": {"formation_energy_eV_per_atom": -0.312, "energy_above_hull_meV_per_atom": 125, "cohesive_energy_eV_per_atom": 2.99, "band_gap_eV": 0.0, "states_at_fermi_level_per_eV_per_atom": 0.31, "unenhanced_sommerfeld_coefficient_mJ_per_K2_per_mol_of_atoms": 0.74, "density_g_per_cm3": 7.38, "volume_Å3_per_atom": 17.91, "magnetic_order": "none", "formation_energy_with_spin_orbit_eV_per_atom": -0.317, "band_gap_with_spin_orbit_eV": 0.0, "states_at_fermi_level_with_spin_orbit_per_eV_per_atom": 0.32, "dimensions_of_bonding": 3, "is_polar": false, "nearest_neighbours_Å": {"Mg–Au": 2.89, "Mg–Ge": 2.89}, "neighbours": {"Mg": "4 Au at 2.89 Å, 4 Ge at 2.89 Å and 4 Mg at 3.06 Å [cuboctahedron]", "Au": "8 Mg at 2.89 Å and 4 Ge at 3.06 Å [cuboctahedron]", "Ge": "8 Mg at 2.89 Å and 4 Au at 3.06 Å [cuboctahedron]"}, "shortest_distances_of_other_pairs_Å": {"Au–Au": 3.84, "Ge–Ge": 3.84}, "lowest_mixture_of_other_formulas": [{"formula": "MgAu", "space_group": "Pm-3m", "share_of_atoms": 0.5, "formation_energy_eV_per_atom": -0.61, "structure_is_from": "the Materials Project"}, {"formula": "Mg2Ge", "space_group": "Fm-3m", "share_of_atoms": 0.375, "formation_energy_eV_per_atom": -0.351, "structure_is_from": "the Materials Project"}, {"formula": "Ge", "share_of_atoms": 0.125}], "energy_above_that_mixture_meV_per_atom": 125, "lower_form_from_a_second_start": {"space_group": "P4/mmm", "cell": {"a": 4.777, "c": 3.159}, "sites": [["Mg", "2e", 0, 0.5, 0.5], ["Au", "1a", 0, 0, 0], ["Ge", "1c", 0.5, 0.5, 0]]}}, "notes_on_the_results": {"notes": ["Started from a learned potential's guess instead, DFT relaxes the crystal into another form, with space group P4/mmm and 18.03 Å³ per atom, which is 8 meV per atom lower, and which the energy above the hull doesn't count.", "Neighbours in that form: Mg has 4 Au at 2.86 Å, 4 Ge at 2.86 Å and 6 Mg (2 at 3.16 and 4 at 3.38 Å). Au has 8 Mg at 2.86 Å, 2 Au at 3.16 Å and 4 Ge at 3.38 Å. Ge has 8 Mg at 2.86 Å, 2 Ge at 3.16 Å and 4 Au at 3.38 Å.", "The other values and the later notes are of the crystal, and not of that form.", "No moments survive from a start with parallel spins."]}, "run_times": {"relaxation_and_ground_state": ["The learned potential PET-MAD, first guess at the structure, which DFT may not use (4 atoms): 13 s on 4 vCPUs (AMD EPYC).", "r²SCAN single point, 6 runs (4 atoms): from 6 s (432 k-points, light settings) to 9 s (432 k-points, spin-polarised, light settings) on 4 vCPUs (Intel Xeon), summing to 43 s.", "r²SCAN relaxation, 3 runs (4 atoms): from 9 s (180 k-points, 4 steps) to 12 s (500 k-points, 5 steps) on 4 vCPUs (Intel Xeon), summing to 33 s.", "r²SCAN relaxation, 2 runs (4 atoms): 12 s (2,904 k-points, 8 steps) and 49 s (2,744 k-points, 11 steps) on 16 vCPUs (Intel Xeon).", "r²SCAN single point with band energies (4 atoms, 588 k-points, bands at 283 k-points): 11 s on 4 vCPUs (Intel Xeon).", "r²SCAN single point with density of states (4 atoms, 2,000 k-points): 17 s on 4 vCPUs (Intel Xeon).", "r²SCAN+SOC single point with density of states (4 atoms, 2,000 k-points): 19 s on 16 vCPUs (Intel Xeon).", "Together these used 29 vCPU-minutes."]}}